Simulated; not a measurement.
{"step": "Ru(CH2CHCHCH2)(PhEt)* → Ru(CH2CHCHCH2)* + PhEt*", "covered_by": "NH*, 12 in the cell, or 7.5 a nm²", "abbreviations": {"PhEt": "ethylbenzene, C8H10"}, "face": "Ru(0001)", "about": "Part of a network of reactions for the thermal atomic layer deposition of Ru on itself. The slab was cut from the crystal at rev-vdW-DF2's lattice (a = 2.711, c = 4.276 Å), and is 6.4 Å thick, with its lowest 50% of atoms held. In rev-vdW-DF2's tests of this slab with Cl, CO and an adatom, a finer k-mesh than the energies' moved an energy of adsorption by up to 0.01 eV (0.5%), a wider cell (where the site was the same) by 0.01 eV (0.6%), and more held layers by 0.07 eV (3.3%), where the percentages are of those energies' mean size.", "method": "Plane-wave PAW DFT in our DFT code. rev-vdW-DF2 made the structures and vibrations, from starts that learned potentials proposed, and r²SCAN+rVV10, optB88-vdW and RPBE are single points on those structures. optB88-vdW is close kin to rev-vdW-DF2, so their agreement shows little. RPBE has no dispersion, so it binds large fragments too weakly, to the slab and to each other. A star marks what is adsorbed. Energies are electronic, with no zero-point energy unless they say so. PET-MAD ran with D3 dispersion. The slab is Ru100, with its lowest 50 atoms held, in a cell of 1.59 nm² by 27.5 Å, with a dipole correction. Its k-mesh is 2×2 shifted for structures and 3×3 shifted for energies, which are extrapolated from a Gaussian smearing of 0.2 eV. Each energy had a search for lower electronic states. rev-vdW-DF2's also tested for a magnet, and the other methods have spin only where it found one. In a bond or a structure the slab's atoms are marked (s) and the layer's (l), and z is from the slab's highest atom under the layer alone. Atoms count as bonded within 1.22 times the sum of their covalent radii plus 0.1 Å, and hollows of different stacking aren't told apart. Wavenumbers are with the slab held still, so by the reduced mass the stretch of a bond to one of its atoms is too low, by up to about half where that atom is much the lighter. The layer is held still too, so the stretch of a heavy atom's bond to one of its light atoms can be several times too low. The layer's copies are spectators, and whatever the equation names is added to them. Every structure has that same count, which stay whole on the slab but are arranged anew, and its energy is taken against the layer alone, as its own search arranged it, which needn't be the lowest way. What is added can squeeze the spectators into the rest of a small cell, which can cost more than on a wide face at this coverage. Only a metal atom that is added, bare or in a complex, may bond to spectators, and not if one of its ligands is their like. Any other bond to one counts as another species, and so as another step. Whether such a layer would form, or last at a process's temperature, isn't tested here. Each reactant and product is at its lowest found, in a cell of its own with the whole layer. But Ru(CH2CHCHCH2)(PhEt)* was sought by landing the free molecule, so a lower form may lie behind a barrier. A path may pass through such a form, and the values still count from the given one.", "the_layer_alone_in_rev-vdW-DF2": {"copies_by_their_bonds": {"N to 3 Ru": 12}}, "search": "The learned potential PET-MAD began 32 scans, tried tops in 64 further arrangements of the spectators, and refined the lowest. A further search put DFT's top on the clean face among the spectators. Another search began from a low pose of Ru(CH2CHCHCH2)(PhEt)* that DFT had relaxed. DFT tried only the lowest few paths, and a lower one may exist. Moves between sites, of the spectators too, are taken to be faster than the step.", "known_errors": ["Against 15 barriers of small molecules on Ru, Rh, Ir and NiAl, derived from measurements (three are those of functionals that match molecular beams, one of them RPBE), the mean absolute error was 0.41 eV (46% of the mean size) in rev-vdW-DF2, 0.50 (55%) in r²SCAN+rVV10, 0.35 (39%) in optB88-vdW and 0.16 (18%) in RPBE. On average rev-vdW-DF2 put the 7 from the gas 0.56 eV (77%) too low, the 5 splittings on the surface 0.29 eV (31%) too low and the 3 recombinations 0.28 eV (22%) too high. In rev-vdW-DF2, 29 differences between them of over 0.2 eV (0.87 on average) were 58% off, and 86% had the right sign. So rev-vdW-DF2 missed our pass mark (0.2 eV and 25%, with differences under 50% off and 85% right in sign). RPBE met it. Trends between faces are barely tested. No measured case had a halogen, a precursor or a large ligand, or was on Mo or a silicide.", "In all 26 whole reactions that were checked against tabulated enthalpies (of metal halides, carbonyls and RuO₄), all four methods put the way from the gaseous precursor to the film too far uphill, by a mean 1.6 to 1.9 eV a molecule (47% to 57% of the mean size). Their spread doesn't show this error, and how it's shared among the steps is unknown.", "That check is of clean faces. Among spectators only two values were checked, water's binding among O on Ru and CO's barrier to burning among O on Rh (with 0.44 of a layer, against the measured 0.5), and the mean absolute error was 0.18 eV (20% of the mean size) in rev-vdW-DF2, 0.33 (37%) in r²SCAN+rVV10, 0.18 (21%) in optB88-vdW and 0.27 (30%) in RPBE. These are too few for a pass.", "A lower arrangement may exist. A fragment that is no step's reactant has seldom had such a start.", "Of 161 random states and tops on covered faces, a search twice as long from another seed found one lower by over 0.1 eV for 29 (18%), by 1.12 eV at most, and only a higher one for 25. It found one for 1 of the 2 that had none.", "In 14 random cases with no spin in the narrower cells, VASP's r²SCAN+rVV10 gave the saddles' heights over their two ends within 0.008 eV of this program's on average (1.0% of their mean size), and 0.04 eV at worst."], "outcome": "The top is a saddle that was converged on DFT's forces, with a negative curvature along its mode. DFT relaxations from its two sides gave the structures before and after it. Those could stop at 0.05 eV/Å, so either may be a shelf and no true minimum.", "top_above_the_reactants_eV": {"covered": {"rev-vdW-DF2": -0.03, "r²SCAN+rVV10": -0.08, "optB88-vdW": 0.02, "RPBE": -0.06, "range": "0.10 eV, of values near zero (0.10 eV without RPBE)"}}, "top_above_the_free_molecule_eV": {"covered": {"rev-vdW-DF2": -1.62, "r²SCAN+rVV10": -2.18, "optB88-vdW": -1.49, "RPBE": 1.91, "range": "4.09 eV, 227% of their mean size (0.69 eV without RPBE)", "signs": "differ, but only by RPBE's"}, "clean": {"rev-vdW-DF2": -3.27, "r²SCAN+rVV10": -3.81, "optB88-vdW": -3.15, "RPBE": -0.32}}, "entrance": "PET-MAD pressed the molecule through the layer onto the slab and lifted it off in several ways, and DFT relaxed only the highest point of the lowest one or two, with the height of its centre held and springs that keep its bonds from stretching far, which can raise it. A point whose layer then moved by over 0.8 Å is passed over, so the easiest way in may be lower. It lay 3.3 Å from the slab, and at -0.40 eV against the free molecule in rev-vdW-DF2. So no clear barrier over the gas was seen, but the potential may hide one further in.", "rates": {"about": "By transition-state theory, at kT/h over the highest in free energy of the top and the two sides, with no tunnelling, diffusion or count of equivalent paths. Where two fragments meet, a constant is per site, and is to be multiplied by both coverages. The adsorbate's atoms vibrate harmonically on a rigid slab, with imaginary modes and those under 50 cm⁻¹ raised to that, which understates the entropy of what is loosely bound. They leave out the layer's own vibrations and the entropy of its arrangements. The products apart have no energy here, so no rise to them is counted.", "°C": [200, 300, 400], "forward": "In every method its free energy only falls, so it's at the theory's ceiling of kT/h, about 1e13 per s.", "from_the_gas": {"about": "Of an ideal gas that is trapped at every collision, and then either leaves or takes this step, on 15 sites a nm². It assumes a free way to where the path begins, which may be a ready hole in the layer, so the real chance may be orders of magnitude lower.", "collisions_per_site_and_s_at_10_Pa": [5000.0, 4500.0, 4200.0], "log10_chance_per_collision_if_the_way_in_is_free": {"rev-vdW-DF2": [0.0, 0.0, 0.0], "r²SCAN+rVV10": [0.0, 0.0, 0.0], "optB88-vdW": [0.0, 0.0, 0.0], "RPBE": [-27.0, -23.3, -20.6], "range": [27.0, 23.3, 20.6], "range_without_RPBE": [0.0, 0.0, 0.0]}}}, "in_rev-vdW-DF2": {"apart": {"Ru(CH2CHCHCH2)(PhEt)*": "Ru to 3 Ru; H to 1 Ru; C to 1 Ru (×5)"}, "along_the_path": {"before": {"eV_against_the_top_on_the_structures_mesh": 0.0, "parting_Ru1–C26_Å": 2.44, "bonded": "Ru to 3 Ru; C to 1 Ru (×5)"}, "top": {"eV_against_the_top_on_the_structures_mesh": 0.0, "parting_Ru1–C26_Å": 2.52, "bonded": "Ru to 3 Ru; C to 1 Ru (×5)"}, "after": {"eV_against_the_top_on_the_structures_mesh": -0.25, "parting_Ru1–C26_Å": 3.15, "bonded": "Ru to 4 Ru; C to 1 Ru (×5)"}}, "at_the_top": {"bonds_to_the_slab_Å": {"Ru1–Ru(s)": [2.54, 2.64, 2.98], "C20–Ru(s)": [2.19], "C22–Ru(s)": [2.5], "C24–Ru(s)": [2.15], "C26–Ru(s)": [2.43], "C28–Ru(s)": [2.19]}, "own_bonds_Å": {"Ru1–C2": 2.19, "Ru1–C5": 2.16, "C2–C5": 1.43, "Ru1–C7": 2.14, "C5–C7": 1.43, "Ru1–C9": 2.16, "C7–C9": 1.43, "C12–C16": 1.53, "C16–C19": 1.51, "C19–C20": 1.44, "C20–C22": 1.44, "C22–C24": 1.43, "Ru1–C26": 2.52, "C24–C26": 1.47, "Ru1–H27": 1.81, "C26–H27": 1.17, "C19–C28": 1.42, "C26–C28": 1.47}, "bader_charge_e": -0.53, "bader_charges_e": {"Ru1": 0.41, "C2": -0.12, "C5": -0.11, "C7": -0.12, "C9": -0.11, "C12": 0.03, "C16": 0.04, "C19": -0.07, "C20": -0.11, "C22": -0.1, "C24": -0.11, "C26": -0.17, "C28": -0.11}, "work_function_eV": {"the_layer_alone": 3.21, "with_it": 3.07}, "wavenumbers_cm-1": "41 53 62 93 97 114 123 137 141 143 170 183 236 271 288 330 348 356 385 419 451 460 465 480 514 540 623 639 689 722 730 743 754 756 779 800 828 830 873 886 894 905 933 935 955 982 1016 1022 1025 1042 1102 1140 1145 1176 1204 1232 1277 1318 1330 1349 1352 1355 1358 1394 1399 1408 1439 1442 1447 1449 1463 2185 2624 2934 2952 2969 2977 2997 3008 3039 3050 3061 3063 3070 3072 3082 3086", "to_the_nearest_spectators_Å": ["H10–H(l) 2.25", "H17–H(l) 2.28", "H25–N(l) 2.46"]}}, "notes": ["Where a top lies below the reactants or the products, the barrier is only the rise to the higher of those.", "In RPBE the reactant lies above the free molecule at this structure, so barriers and rates from that state mean little there."], "doubts": ["Some of these results are doubtful; see the notes after them."], "notes_on_the_results": {"doubts": ["Ru(CH2CHCHCH2)(PhEt)* has a ring that lies on the surface, and holds its Ru by only one carbon, so it's well on the way to splitting.", "Ru(CH2CHCHCH2)(PhEt)* on the clean face is 0.16 eV higher in rev-vdW-DF2 in the lowest pose found with no bond past the usual limit.", "On a rigid slab the saddle has no imaginary mode, so its lowest one is left out of the rates."]}, "run_times": ["a search for a fragment's layers with the learned potential PET-MAD (162 atoms): 2,599 s on 16 vCPUs (AMD EPYC).", "anneals by molecular dynamics, and relaxations with a learned potential, and not DFT (124 atoms): 93 s on one shared H100.", "relaxations with a learned potential, and not DFT (124 atoms): 1 s on one shared H100.", "rev-vdW-DF2 relaxation of a slab in our DFT code, 4 runs (124 atoms): 105 to 121 s each on 16 vCPUs (AMD EPYC).", "rev-vdW-DF2 single point on a slab in our DFT code, with a search for lower electronic states, 4 runs (124 to 153 atoms): 66 to 1,603 s each on 16 vCPUs (AMD EPYC, Intel Xeon).", "a search for a fragment's poses with the learned potential PET-MAD (129 atoms): 1,349 s on 16 vCPUs (AMD EPYC).", "a search for a step's saddles with the learned potential PET-MAD, 4 runs (129 to 153 atoms): 1,847 to 4,695 s each on 16 vCPUs (AMD EPYC, Intel Xeon).", "a search for a fragment's poses among spectators with the learned potential PET-MAD (153 atoms): 1,849 s on 16 vCPUs (AMD EPYC).", "rev-vdW-DF2 search for a saddle and its ends in our DFT code, with the learned potential PET-MAD choosing the steps, 4 runs (153 atoms): 1,158 to 4,628 s each on 16 vCPUs (AMD EPYC, Intel Xeon).", "r²SCAN+rVV10 single point on a slab in our DFT code, with a search for lower electronic states, 2 runs (124 to 153 atoms): 358 to 826 s each on 16 vCPUs (AMD EPYC, Intel Xeon).", "optB88-vdW single point on a slab in our DFT code, with a search for lower electronic states, 2 runs (124 to 153 atoms): 111 to 184 s each on 16 vCPUs (AMD EPYC, Intel Xeon).", "RPBE single point on a slab in our DFT code, with a search for lower electronic states, 2 runs (124 to 153 atoms): 78 to 321 s each on 16 vCPUs (AMD EPYC, Intel Xeon).", "rev-vdW-DF2 force constants of an adsorbate by finite differences in our DFT code, 5 runs (153 atoms): 2,266 to 5,289 s each on 16 vCPUs (Intel Xeon)."]}